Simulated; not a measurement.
{"defect": "Pt in place of Si", "place": "2.1 Å into the Si₀.₇₅Ge₀.₂₅ from interface 1, the (001) interface of Si₀.₇₅Ge₀.₂₅ under Si", "stack": "Si₀.₇₅Ge₀.₂₅ on Si(001)", "series": ["an impurity on one Si site of Si₀.₇₅Ge₀.₂₅ (at atom Si102) in a stack of Si₀.₇₅Ge₀.₂₅ on Si(001), by its element"], "model": "The clean cell has 240 atoms and is 12.2 × 12.2 Å in the plane. It repeats 17 Å of Si₀.₇₅Ge₀.₂₅ and 16 Å of Si, with no vacuum. The cell is a coherent (001) superlattice of 17 Å of Si₀.₇₅Ge₀.₂₅ and 16 Å of Si, with Si's r²SCAN lattice constant in the plane (a = 5.444 Å). The Si₀.₇₅Ge₀.₂₅ is compressed by 0.9%. The alloy is quasi-random, with nearly its mean composition in each plane, and its band edges are those of a small cell that was chosen to match larger random ones'. It was built from the ideal lattices, and r²SCAN relaxed its atoms and, with the alloy ordered, its period.", "method": "Plane-wave PAW DFT in our DFT code, with waves that fade out about a cutoff of 510 eV and end at 561, the one k-point (¼, ¼, ¼) and 0.01 eV of Gaussian smearing. The meta-GGA r²SCAN and the screened hybrid HSE06 each relaxed all the atoms, at a fixed lattice. The learned potential PET-MAD, which knows no charge, relaxed 46 starts near this site and proposed 16 forms. Rough neutral single points, and then the relaxed states' orbitals, suggested which charges could be stable with the Fermi level between about -0.2 and 1.1 eV on HSE06's scale below. No charge past ±4 was tried, nor past ±2 in a cell that differs from the clean one only by an O atom or an added H. r²SCAN relaxed the likeliest forms, and some that were built by rule, with the charge +2, +1, 0, −1, −2, −3 or −4. In each charge that it held, it also relaxed any new form among the lowest two that another learned potential found from those forms and 32 or more distortions. That search had two rounds, whose starts and forms are counted together, repeats included. The second had more and other distortions, and handed up to twice as many forms to r²SCAN. HSE06 relaxed the lowest of them and further starts, with the charge +2, +1, 0, −1 or −2. Each charge's lowest state was then solved again, in every functional, with a free spin and a search for lower electronic states. A charge counts only if it stays at the defect. Its periodic images are removed by this study's own solution of Komsa and Pasquarello's model, with a Gaussian charge and a fitted dipole between layers of calculated permittivity, lined up at the far atoms. As a check, HSE06 relaxed each state again in a cell of twice the area, without that search. A layer's band edges are calculated apart, in the same functional on a k-mesh, and lined up by the potential at its inner atoms. They are the bulk material's, and lack a thin layer's confinement, though a monolayer's are those of the lone sheet. A crystal's have r²SCAN's shift from spin–orbit coupling, which nothing else has, and a glass's lie in the tails of its bands. No energy has vibrations or temperature.", "known_errors": "Against 10 measured levels of dangling bonds at Si and SiC under SiO₂, HSE06 was 0.58 eV off on average (28% of the gap). That failed our check, as it did no better between like cases than predicting no change. On Si its +1/0 levels were on average 0.31 eV too low (28%), and its 0/−1 levels 0.13 eV too high (12%). On SiC those of a C adatom over a second-layer C, which may not be the measured centre, were 2.01 eV too high (62%). Against 46 measured levels of main-group defects in bulk crystals, placed in the middle of such stacks' channels, HSE06 gave a value for 43, and was 0.13 eV off on average (7% of the gap). That missed our marks, but beat predicting no change between like cases. Against 24 measured levels of transition metals placed likewise, HSE06 was 0.18 eV off on average (13% of the gap). That passed our check. Against 7 measured valence offsets of heterojunctions, HSE06 was 0.12 eV off on average (23% of their size). That missed our marks, but beat predicting no change between like cases. HSE06's isotropic hyperfine couplings were a median of 22% from 9 measured ones. That missed our marks, but beat predicting no change between like cases. This stack's HSE06 barrier for holes from Si₀.₇₅Ge₀.₂₅ into Si, as a mean over its interfaces, is 0.04 eV (21%) over the median of 4 laboratories' measurements. A 4×4 k-mesh moved r²SCAN's formation energies of seven defects by up to 0.03 eV (about 1%) in a stack on Si that is 12 Å wide, and a Si vacancy's by 0.18 eV (about 5%) in one of 11 Å. The search for forms had one round unless the method says two, and it can miss a lower one, above all in a glass. After one round, a harder search put some charge over 0.1 eV lower in r²SCAN in 18 of 70 random defects, by 0.55 eV on average (19% of those formation energies) and up to 1.3. After two, a third round did so in 8 of 50 others, by 0.47 eV on average (23% of those formation energies) and up to 1.0. A state with fewer than two unpaired electrons had our DFT code's light search for lower electronic states, and its standard one lowered none of 180 such states. In 139 defects, VASP's r²SCAN levels on the same structures differed by 0.02 eV on average (0.8% of the first layer's HSE06 gap).", "notes": ["At a level outside the gap of Si₀.₇₅Ge₀.₂₅, one of the two charges would in time give its carrier to those bands. It stays at the defect here, since this thin cell's gap is wider or its own atoms hold it."], "conventions": "Edges, levels and orbitals count from each functional's own valence edge of Si₀.₇₅Ge₀.₂₅, where that layer comes nearest to the defect. A formation energy has the Fermi level there, and exchanges atoms with fcc Pt and Si. A solid element has its r²SCAN structure, a dense k-mesh, and no spin unless it's Cr, Mn, Fe, Co or Ni. A hybrid's energy for a metal is a doubtful zero, as the program often warned there of an unstable state, and its search lowered Co and Ni by 0.1 to 0.3 eV an atom. Atoms keep their numbers in the clean stack. The near atoms' places count from the defect's centre, with z across the layers. Each is at its periodic image nearest that, so a bond may cross the cell's edge. An IAO charge is an atom's charge in our DFT code's intrinsic atomic orbitals. A distortion includes any shift of whole layers against each other, which so small a cell can exaggerate.", "the_site_in_the_clean_stack_in_HSE06": {"atoms": [{"atom": "Si102", "bonds_angstrom": ["Si 2.354", "Si 2.360", "Si 2.360", "Si 2.360"], "bond_angles_degrees": [107.9, 108.9, 109.3, 110.1, 110.3, 110.4], "iao_charge": 0.0}]}, "band_edges_eV": {"HSE06": {"Si₀.₇₅Ge₀.₂₅": {"valence": 0.0, "conduction": 0.91}, "Si": {"valence": -0.26, "conduction": 0.86}}, "HISS": {"Si₀.₇₅Ge₀.₂₅": {"valence": 0.0, "conduction": 1.17}, "Si": {"valence": -0.28, "conduction": 1.12}}, "TASK": {"Si₀.₇₅Ge₀.₂₅": {"valence": 0.0, "conduction": 0.83}, "Si": {"valence": -0.25, "conduction": 0.76}}, "r²SCAN": {"Si₀.₇₅Ge₀.₂₅": {"valence": 0.0, "conduction": 0.57}, "Si": {"valence": -0.24, "conduction": 0.52}}, "G₀W₀ from HSE06, in the bulk crystal, on HSE06's scale, with no like correction to the defect's levels": {"known_error": "G₀W₀'s edges aren't shown to be better than the hybrids'. It has no vertex terms or vibrations, its gap of Si is 1.41 eV, or 26% over the 1.12 measured at room temperature, and a start from r²SCAN made seven crystals' gaps 6 to 15% narrower.", "Si₀.₇₅Ge₀.₂₅": {"valence": -0.55, "conduction": 0.62}, "Si": {"valence": -0.81, "conduction": 0.6}}}, "lowest held charges as the Fermi level rises through the gap of Si₀.₇₅Ge₀.₂₅": {"HSE06": ["0", "−1"], "HISS": ["+1", "0", "−1"], "TASK": ["0", "−1"], "r²SCAN": ["0", "−1"]}, "charge_transition_levels": [{"charges": "+2/+1", "eV": {"HSE06": -0.19, "HISS": -0.19, "TASK": -0.24}, "against Si₀.₇₅Ge₀.₂₅": {"under the valence edge": ["HSE06", "HISS", "TASK"]}, "in_HSE06": {"both_charges_can_be_the_lowest": true, "mass_weighted_distortion_angstrom_root_u": 1.6, "from the edges of Si₀.₇₅Ge₀.₂₅, eV": {"over_valence": -0.19, "under_conduction": 1.1}, "from the edges of Si, eV": {"over_valence": 0.07, "under_conduction": 1.05}, "at the fixed atoms of charge +2": {"vertical_level_eV": -0.1, "relaxation_energy_eV": 0.09}, "eV in a cell of twice the area": -0.23}}, {"charges": "+1/0", "eV": {"HSE06": -0.01, "HISS": 0.07, "TASK": -0.08, "r²SCAN": -0.06}, "against Si₀.₇₅Ge₀.₂₅": {"under the valence edge": ["HSE06", "TASK", "r²SCAN"], "in the gap": ["HISS"]}, "in_HSE06": {"both_charges_can_be_the_lowest": true, "mass_weighted_distortion_angstrom_root_u": 1.7, "from the edges of Si₀.₇₅Ge₀.₂₅, eV": {"over_valence": -0.01, "under_conduction": 0.92}, "from the edges of Si, eV": {"over_valence": 0.25, "under_conduction": 0.87}, "at the fixed atoms of charge +1": {"vertical_level_eV": 0.11, "relaxation_energy_eV": 0.12}, "eV in a cell of twice the area": -0.03}}, {"charges": "0/−1", "eV": {"HSE06": 0.65, "HISS": 0.79, "TASK": 0.53, "r²SCAN": 0.46}, "against Si₀.₇₅Ge₀.₂₅": {"in the gap": ["HSE06", "HISS", "TASK", "r²SCAN"]}, "in_HSE06": {"both_charges_can_be_the_lowest": true, "mass_weighted_distortion_angstrom_root_u": 2.5, "from the edges of Si₀.₇₅Ge₀.₂₅, eV": {"over_valence": 0.65, "under_conduction": 0.26}, "from the edges of Si, eV": {"over_valence": 0.92, "under_conduction": 0.21}, "at the fixed atoms of charge 0": {"vertical_level_eV": 0.79, "relaxation_energy_eV": 0.13}, "at the fixed atoms of charge −1": {"vertical_level_eV": 0.52, "relaxation_energy_eV": 0.14}, "eV in a cell of twice the area": 0.66}}, {"charges": "−1/−2", "eV": {"HSE06": 0.96, "HISS": 1.19, "TASK": 0.87, "r²SCAN": 0.7}, "against Si₀.₇₅Ge₀.₂₅": {"over the conduction edge": ["HSE06", "HISS", "TASK", "r²SCAN"]}, "in_HSE06": {"both_charges_can_be_the_lowest": true, "mass_weighted_distortion_angstrom_root_u": 2.4, "from the edges of Si₀.₇₅Ge₀.₂₅, eV": {"over_valence": 0.96, "under_conduction": -0.05}, "from the edges of Si, eV": {"over_valence": 1.22, "under_conduction": -0.1}, "at the fixed atoms of charge −2": {"vertical_level_eV": 0.82, "relaxation_energy_eV": 0.14}, "eV in a cell of twice the area": 0.97}}], "U = E(q+1) + E(q−1) − 2E(q), in eV, by q": {"+1": {"HSE06": 0.18, "HISS": 0.26, "TASK": 0.16}, "0": {"HSE06": 0.66, "HISS": 0.72, "TASK": 0.61, "r²SCAN": 0.52}, "−1": {"HSE06": 0.31, "HISS": 0.4, "TASK": 0.34, "r²SCAN": 0.24}}, "charge_states": [{"charge": "+2", "formation_energy_eV": {"HSE06": 0.48, "HISS": 0.59}, "in_HSE06": {"net_spin_moment_mu_B": 0, "atoms": [{"atom": "Pt241", "bonds_angstrom": {"Si117": 2.357, "Si112": 2.369, "Si97": 2.37, "Si92": 2.371}, "bond_angles_degrees": [106.7, 108.2, 109.7, 110.4, 110.6, 111.3], "iao_charge": 0.26}], "new_bonds_angstrom": {"Si92–Pt241": 2.37, "Si97–Pt241": 2.37, "Si112–Pt241": 2.37, "Si117–Pt241": 2.36}, "largest_move_of_a_host_atom_angstrom": {"within 5 Å": 0.04, "beyond": 0.02}, "localised_orbitals": [{"eV": -0.09, "spin": "both", "filling": 0.0, "share_on_the_near_atoms": 0.6, "largest_shares": {"Pt241": 0.16, "Si112": 0.08, "Si92": 0.07, "Si97": 0.06}}, {"eV": 0.08, "spin": "both", "filling": 0.0, "share_on_the_near_atoms": 0.65, "largest_shares": {"Pt241": 0.18, "Si92": 0.1, "Si97": 0.1, "Si112": 0.04}}, {"eV": 0.11, "spin": "both", "filling": 0.0, "share_on_the_near_atoms": 0.65, "largest_shares": {"Pt241": 0.18, "Si117": 0.11, "Si112": 0.08, "Si97": 0.05}}], "included_correction_for_periodic_images_eV": 0.11, "near_atoms_angstrom": {"Pt241": [0.01, -0.05, 0.0], "Si112": [-0.58, 1.77, 1.4], "Si97": [1.84, 0.54, -1.39], "Si92": [-1.8, -0.67, -1.41], "Si117": [0.62, -1.83, 1.41], "Si110": [-1.23, 3.56, 0.0], "Si109": [-3.58, -1.27, 0.02], "Si82": [1.22, 2.36, -2.74], "Si107": [3.64, 1.19, 0.02], "Si90": [-2.43, 1.16, -2.74], "Si130": [-2.39, 1.15, 2.78], "Si122": [1.26, 2.39, 2.75], "Ge106": [1.23, -3.67, -0.03], "Si127": [2.46, -1.22, 2.76], "Si121": [-1.2, -2.46, 2.78], "Si87": [2.43, -1.28, -2.78], "Si81": [-1.18, -2.49, -2.78]}}, "change of HSE06's formation energy in a cell of twice the area, eV": 0.07}, {"charge": "+1", "formation_energy_eV": {"HSE06": 0.29, "HISS": 0.4, "r²SCAN": 0.26}, "in_HSE06": {"net_spin_moment_mu_B": 1, "atoms": [{"atom": "Pt241", "bonds_angstrom": {"Si117": 2.348, "Si112": 2.36, "Si92": 2.36, "Si97": 2.36}, "bond_angles_degrees": [103.6, 104.5, 109.4, 110.9, 112.8, 115.6], "iao_charge": 0.26}], "new_bonds_angstrom": {"Si92–Pt241": 2.36, "Si97–Pt241": 2.36, "Si112–Pt241": 2.36, "Si117–Pt241": 2.35}, "largest_move_of_a_host_atom_angstrom": {"within 5 Å": 0.11, "beyond": 0.05}, "hirshfeld_spins": {"Pt241": 0.2, "Si112": 0.1, "Si97": 0.09, "Si92": 0.06}, "hyperfine_couplings_MHz": [{"atom": "Pt241", "isotope": "Pt-195", "isotropic": -317.6, "principal_values": [-478.4, -450.1, -24.4]}, {"atom": "Si112", "isotope": "Si-29", "isotropic": -43.6, "principal_values": [-73.9, -29.2, -27.9]}, {"atom": "Si97", "isotope": "Si-29", "isotropic": -33.2, "principal_values": [-58.7, -21.0, -19.8]}, {"atom": "Si92", "isotope": "Si-29", "isotropic": -10.4, "principal_values": [-24.4, -3.9, -3.0]}], "localised_orbitals": [{"eV": 0.12, "spin": "down", "filling": 0.0, "share_on_the_near_atoms": 0.65, "largest_shares": {"Pt241": 0.17, "Si112": 0.08, "Si97": 0.08, "Si92": 0.06}}, {"eV": 0.35, "spin": "up", "filling": 0.0, "share_on_the_near_atoms": 0.67, "largest_shares": {"Pt241": 0.19, "Si92": 0.11, "Si97": 0.07, "Si117": 0.06}}, {"eV": 0.39, "spin": "up", "filling": 0.0, "share_on_the_near_atoms": 0.66, "largest_shares": {"Pt241": 0.19, "Si117": 0.1, "Si112": 0.08, "Si97": 0.06}}], "included_correction_for_periodic_images_eV": 0.03, "near_atoms_angstrom": {"Pt241": [0.03, 0.0, 0.0], "Si92": [-1.73, -0.67, -1.43], "Si112": [-0.6, 1.73, 1.48], "Si117": [0.59, -1.78, 1.43], "Si97": [1.82, 0.5, -1.46], "Si110": [-1.22, 3.51, 0.03], "Si109": [-3.53, -1.26, 0.0], "Si107": [3.59, 1.17, 0.0], "Ge106": [1.22, -3.63, -0.01], "Si82": [1.24, 2.35, -2.76], "Si90": [-2.42, 1.15, -2.75], "Si122": [1.25, 2.4, 2.77], "Si127": [2.45, -1.22, 2.76], "Si130": [-2.42, 1.18, 2.83], "Si121": [-1.2, -2.46, 2.8], "Si81": [-1.18, -2.5, -2.8], "Si87": [2.46, -1.3, -2.83]}}, "change of HSE06's formation energy in a cell of twice the area, eV": 0.02}, {"charge": "0", "formation_energy_eV": {"HSE06": 0.29, "HISS": 0.47, "r²SCAN": 0.2}, "in_HSE06": {"net_spin_moment_mu_B": 0, "atoms": [{"atom": "Pt241", "bonds_angstrom": {"Si117": 2.336, "Si112": 2.341, "Si97": 2.343, "Si92": 2.344}, "bond_angles_degrees": [99.3, 100.1, 111.9, 112.4, 116.8, 117.0], "iao_charge": 0.26}], "new_bonds_angstrom": {"Si92–Pt241": 2.34, "Si97–Pt241": 2.34, "Si112–Pt241": 2.34, "Si117–Pt241": 2.34}, "largest_move_of_a_host_atom_angstrom": {"within 5 Å": 0.19, "beyond": 0.07}, "included_correction_for_periodic_images_eV": 0.0, "near_atoms_angstrom": {"Pt241": [0.0, 0.0, 0.0], "Si117": [0.58, -1.7, 1.49], "Si112": [-0.56, 1.67, 1.54], "Si97": [1.74, 0.48, -1.5], "Si92": [-1.67, -0.66, -1.51], "Si110": [-1.21, 3.45, 0.05], "Si109": [-3.46, -1.24, -0.03], "Si107": [3.53, 1.15, -0.02], "Ge106": [1.2, -3.56, 0.01], "Si82": [1.24, 2.35, -2.79], "Si90": [-2.44, 1.14, -2.79], "Si122": [1.25, 2.42, 2.81], "Si127": [2.46, -1.23, 2.8], "Si130": [-2.42, 1.19, 2.86], "Si121": [-1.19, -2.46, 2.82], "Si87": [2.45, -1.29, -2.85], "Si81": [-1.2, -2.51, -2.84]}}, "change of HSE06's formation energy in a cell of twice the area, eV": 0.0, "higher_forms_without_the_electronic_search": {"r²SCAN": [{"eV_higher": 1.35, "net_spin_moment_mu_B": 0, "new_bonds_angstrom": {"Si92–Pt241": 2.44, "Si95–Si97": 2.57, "Si107–Pt241": 2.45, "Si112–Pt241": 2.34, "Si117–Pt241": 2.34}, "broken_bonds_angstrom": {"Si95–Si107": 3.49}}]}}, {"charge": "−1", "formation_energy_eV": {"HSE06": 0.94, "HISS": 1.26, "r²SCAN": 0.66}, "in_HSE06": {"net_spin_moment_mu_B": 1, "atoms": [{"atom": "Pt241", "bonds_angstrom": {"Si97": 2.32, "Si117": 2.326, "Si112": 2.327, "Si92": 2.331}, "bond_angles_degrees": [101.8, 103.1, 107.4, 110.2, 110.3, 123.8], "iao_charge": 0.26}], "new_bonds_angstrom": {"Si92–Pt241": 2.33, "Si97–Pt241": 2.32, "Si112–Pt241": 2.33, "Si117–Pt241": 2.33}, "largest_move_of_a_host_atom_angstrom": {"within 5 Å": 0.2, "beyond": 0.1}, "hirshfeld_spins": {"Pt241": 0.23, "Si117": 0.11, "Si92": 0.1, "Si112": 0.04}, "hyperfine_couplings_MHz": [{"atom": "Pt241", "isotope": "Pt-195", "isotropic": -285.5, "principal_values": [-510.4, -416.8, 70.8]}, {"atom": "Si117", "isotope": "Si-29", "isotropic": -106.8, "principal_values": [-134.7, -93.8, -91.9]}, {"atom": "Si92", "isotope": "Si-29", "isotropic": -77.0, "principal_values": [-100.3, -66.5, -64.3]}, {"atom": "Si90", "isotope": "Si-29", "isotropic": -31.8, "principal_values": [-38.6, -29.3, -27.6]}], "localised_orbitals": [{"eV": 0.23, "spin": "up", "filling": 1.0, "share_on_the_near_atoms": 0.61, "largest_shares": {"Pt241": 0.15, "Si112": 0.09, "Si97": 0.08, "Si92": 0.04}}, {"eV": 0.29, "spin": "down", "filling": 1.0, "share_on_the_near_atoms": 0.63, "largest_shares": {"Pt241": 0.16, "Si112": 0.11, "Si97": 0.1, "Si92": 0.04}}, {"eV": 0.51, "spin": "up", "filling": 1.0, "share_on_the_near_atoms": 0.66, "largest_shares": {"Pt241": 0.18, "Si117": 0.1, "Si92": 0.08, "Si112": 0.05}}], "included_correction_for_periodic_images_eV": 0.05, "near_atoms_angstrom": {"Pt241": [0.05, 0.06, 0.01], "Si92": [-1.68, -0.58, -1.42], "Si117": [0.64, -1.71, 1.4], "Si112": [-0.69, 1.69, 1.5], "Si97": [1.8, 0.38, -1.48], "Si109": [-3.5, -1.21, -0.03], "Si110": [-1.24, 3.5, 0.07], "Si107": [3.57, 1.12, -0.04], "Si82": [1.25, 2.29, -2.74], "Ge106": [1.22, -3.61, 0.02], "Si122": [1.18, 2.39, 2.75], "Si121": [-1.15, -2.43, 2.77], "Si90": [-2.45, 1.15, -2.77], "Si81": [-1.18, -2.45, -2.78], "Si127": [2.46, -1.25, 2.78], "Si130": [-2.47, 1.22, 2.88], "Si87": [2.51, -1.32, -2.88]}}, "change of HSE06's formation energy in a cell of twice the area, eV": 0.01, "higher_forms_without_the_electronic_search": {"HSE06": [{"eV_higher": 0.16, "net_spin_moment_mu_B": 3, "new_bonds_angstrom": {"Si92–Pt241": 2.34, "Si97–Pt241": 2.33, "Si112–Pt241": 2.33, "Si117–Pt241": 2.33}}], "r²SCAN": [{"eV_higher": 0.11, "net_spin_moment_mu_B": 3, "new_bonds_angstrom": {"Si92–Pt241": 2.33, "Si97–Pt241": 2.33, "Si112–Pt241": 2.33, "Si117–Pt241": 2.32}}, {"eV_higher": 1.23, "net_spin_moment_mu_B": 1, "new_bonds_angstrom": {"Si92–Pt241": 2.42, "Si95–Si97": 2.53, "Si107–Pt241": 2.42, "Si112–Pt241": 2.33, "Si117–Pt241": 2.32}, "broken_bonds_angstrom": {"Si95–Si107": 3.57}}]}}, {"charge": "−2", "formation_energy_eV": {"HSE06": 1.9, "HISS": 2.44, "r²SCAN": 1.36}, "in_HSE06": {"net_spin_moment_mu_B": 0, "atoms": [{"atom": "Pt241", "bonds_angstrom": {"Si117": 2.304, "Si97": 2.305, "Si92": 2.308, "Si112": 2.313}, "bond_angles_degrees": [103.3, 104.7, 104.8, 106.7, 118.7, 119.5], "iao_charge": 0.24}], "new_bonds_angstrom": {"Si92–Pt241": 2.31, "Si97–Pt241": 2.31, "Si112–Pt241": 2.31, "Si117–Pt241": 2.3}, "largest_move_of_a_host_atom_angstrom": {"within 5 Å": 0.2, "beyond": 0.08}, "localised_orbitals": [{"eV": 0.69, "spin": "both", "filling": 1.0, "share_on_the_near_atoms": 0.66, "largest_shares": {"Pt241": 0.18, "Si112": 0.08, "Si97": 0.08, "Si92": 0.06}}, {"eV": 0.81, "spin": "both", "filling": 1.0, "share_on_the_near_atoms": 0.67, "largest_shares": {"Pt241": 0.18, "Si117": 0.09, "Si92": 0.08, "Si112": 0.06}}], "included_correction_for_periodic_images_eV": 0.2, "near_atoms_angstrom": {"Pt241": [0.01, -0.04, 0.01], "Si112": [-0.71, 1.65, 1.42], "Si92": [-1.73, -0.49, -1.43], "Si97": [1.79, 0.35, -1.4], "Si117": [0.74, -1.71, 1.43], "Si109": [-3.51, -1.19, -0.05], "Si82": [1.24, 2.25, -2.69], "Si110": [-1.25, 3.51, 0.07], "Si107": [3.59, 1.11, -0.04], "Si122": [1.16, 2.35, 2.71], "Si121": [-1.1, -2.42, 2.74], "Ge106": [1.24, -3.62, 0.04], "Si81": [-1.2, -2.39, -2.75], "Si90": [-2.51, 1.18, -2.81], "Si130": [-2.45, 1.23, 2.86], "Si127": [2.51, -1.29, 2.83], "Si87": [2.5, -1.31, -2.85]}}, "change of HSE06's formation energy in a cell of twice the area, eV": 0.01}], "charges_tried_and_not_held": {"r²SCAN": {"+2": "a hole lay in the stack's own filled states, wholly or in part", "−3": "an electron lay in the stack's own empty states, wholly or in part", "−4": "an electron lay in the stack's own empty states, wholly or in part"}}, "agreement_of_the_functionals": {"formation_energies_of_one_sign": "5 of 5"}, "run_times": ["r²SCAN relaxation in our DFT code (240 atoms): 38 s on 16 vCPUs (AMD EPYC).", "search of the defect's forms with the learned potential PET-MAD, 2 runs (240 atoms): 123 to 367 s each on 16 vCPUs (AMD EPYC, Intel Xeon).", "r²SCAN single point with a search for lower states in our DFT code (240 atoms): 121 s on 16 vCPUs (AMD EPYC).", "r²SCAN rough single points on the proposed forms in our DFT code, 4 runs (240 atoms): 167 to 201 s each on 16 vCPUs (AMD EPYC 9755, Intel Xeon 6975P-C).", "r²SCAN relaxation in our DFT code, 31 runs (240 atoms): 10 to 34 s each on one H100.", "relaxations with a learned potential, and not DFT, 8 runs (240 atoms): 5 to 15 s each on one shared H100.", "r²SCAN single point with a search for lower states in our DFT code, 4 runs (240 atoms): 16 to 30 s each on one H100.", "HSE06 relaxation in our DFT code, 2 runs (240 to 480 atoms): 15 to 34 s each on one H200.", "HSE06 single point with a search for lower states in our DFT code (240 atoms): 36 s on one H200.", "HSE06 relaxation in our DFT code, 11 runs (240 to 480 atoms): 16 to 123 s each on one H100.", "HSE06 single point with a search for lower states in our DFT code, 10 runs (240 atoms): 44 to 104 s each on one H100.", "HISS single point with a search for lower states in our DFT code, 5 runs (240 atoms): 66 to 100 s each on one H100.", "HISS single point with a search for lower states in our DFT code (240 atoms): 59 s on one H200.", "TASK single point with a search for lower states in our DFT code, 5 runs (240 atoms): 14 to 22 s each on one H100.", "TASK single point with a search for lower states in our DFT code (240 atoms): 140 s on 16 vCPUs (AMD EPYC)."]}